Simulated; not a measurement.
{"formula": "InAl3As4", "space_group": "P-43m", "property": "infrared spectrum", "method": {"name": "r²SCAN, from the harmonic vibrations at Γ and the Born charges", "program": "dft", "known_error": "In our tests of r²SCAN on 200 measured infrared and Raman lines of 41 crystals, half of the frequencies were within 1.6% and nine in ten within 7%, soft ones worst, but no intensity was compared with a measurement."}, "notes": ["By symmetry, the optical modes are A1 + E, seen in Raman spectra alone; 4T2, seen in both Raman and infrared spectra; and 2T1, seen in neither.", "The lines are at their harmonic, transverse frequencies. Stability away from Γ wasn't calculated. Intensities are areas, averaged over directions and for a mole of the formula as it's written. A relative one has the largest as 100, and is null where symmetry forbids the line. Only the main shares of the kinetic energy are given. A line with no motion named may still stretch bonds.", "The remaining notes are on the crystal's structure and ground state.", "The gap in r²SCAN is typically 20 to 30% too narrow, by our tests."], "values": {"infrared_active_lines": 4, "strongest_line_cm-1": 346, "its_intensity_km_per_mol": 1960, "total_intensity_km_per_mol": 2528, "highest_polar_longitudinal_frequency_cm-1": 382, "lines": [{"frequency_cm-1": 76, "symmetry": "T2", "relative_intensity": 0, "raman_active": true, "kinetic_energy": "As 50%, In 37%"}, {"frequency_cm-1": 108, "symmetry": "T1", "relative_intensity": null, "raman_active": false, "kinetic_energy": "As 72%, Al 28%"}, {"frequency_cm-1": 212, "symmetry": "E", "relative_intensity": null, "raman_active": true, "kinetic_energy": "As 100%"}, {"frequency_cm-1": 213, "symmetry": "A1", "relative_intensity": null, "raman_active": true, "kinetic_energy": "As 100%", "motion": "stretches In–As"}, {"frequency_cm-1": 221, "symmetry": "T2", "relative_intensity": 14, "raman_active": true, "kinetic_energy": "As 60%, In 39%", "motion": "stretches In–As"}, {"frequency_cm-1": 313, "symmetry": "T1", "relative_intensity": null, "raman_active": false, "kinetic_energy": "Al 72%, As 28%", "motion": "stretches Al–As"}, {"frequency_cm-1": 346, "symmetry": "T2", "relative_intensity": 100, "raman_active": true, "kinetic_energy": "Al 74%, As 26%", "motion": "stretches Al–As"}, {"frequency_cm-1": 368, "symmetry": "T2", "relative_intensity": 15, "raman_active": true, "kinetic_energy": "Al 96%", "motion": "stretches Al–As"}]}, "structure": {"cell": {"a": 5.78}, "sites": [["In", "1a", 0, 0, 0], ["Al", "3c", 0, 0.5, 0.5], ["As", "4e", 0.2606, 0.2606, 0.2606]], "relaxed_in": "r²SCAN", "starting_structure": "an ordered model of a disordered alloy, made by putting other elements into a structure from the Materials Project or the Crystallography Open Database and relaxing it with the learned potential PET-OMat"}, "ground_state": {"method": "r²SCAN", "program": "dft", "energy_above_hull_meV_per_atom": 11, "magnetic_order": "none"}, "notes_on_the_results": {"notes": ["The Born charges, as means over directions and each element's atoms, are 2.39 for In, 2.21 for Al and −2.25 for As. A flat surface's strongest phonon polariton, at which the permittivity is −1, lies at 380 cm⁻¹."]}, "run_times": {"this_property": ["r²SCAN DFPT Γ-point phonons, permittivity and Born charges with their ground state (8 atoms, 5×5×5 k-mesh, 5×5×5 k-mesh for the density and further k-points of its own for the field's response): 29 s on 16 vCPUs (AMD EPYC)."]}}